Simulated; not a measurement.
{"formula": "SrY3Rh8", "space_group": "R3m", "property": "electric field gradients and quadrupole couplings", "method": {"name": "r²SCAN", "program": "dft", "known_error": "In our tests on 74 crystals, 83 quadrupole couplings of various elements lay typically 10% from the measured ones, and within 25% four times in five, though small ones can be far off."}, "notes": ["The gradients are for atoms at rest. Vzz is the tensor's principal value of largest size. A coupling is the size of eQVzz/h, for the isotope's tabulated quadrupole moment Q (Stone, IAEA, INDC(NDS)-0833, 2021). A site's number counts its element's sites in the structure's order."], "values": {"sites": {"Sr": {"Vzz_1e21_V_per_m2": -0.21, "asymmetry": 0.0, "Vzz_axis": "along c (towards a neighbouring Y)", "isotope": "87Sr", "quadrupole_coupling_size_MHz": 1.51, "highest_NQR_line_MHz": 0.252}, "Y1": {"Vzz_1e21_V_per_m2": 1.49, "asymmetry": 0.0}, "Y2": {"Vzz_1e21_V_per_m2": -0.15, "asymmetry": 0.0}, "Y3": {"Vzz_1e21_V_per_m2": -1.29, "asymmetry": 0.0}, "Rh1": {"Vzz_1e21_V_per_m2": -5.63, "asymmetry": 0.0}, "Rh2": {"Vzz_1e21_V_per_m2": -4.34, "asymmetry": 0.0}, "Rh3": {"Vzz_1e21_V_per_m2": -4.88, "asymmetry": 0.05}, "Rh4": {"Vzz_1e21_V_per_m2": -4.87, "asymmetry": 0.03}}}, "structure": {"cell": {"a": 5.331, "c": 26.141}, "sites": [["Sr", "3a", 0, 0, 0], ["Y", "3a", 0, 0, 0.1244], ["Y", "3a", 0, 0, 0.5005], ["Y", "3a", 0, 0, 0.6261], ["Rh", "3a", 0, 0, 0.3128], ["Rh", "3a", 0, 0, 0.8129], ["Rh", "9b", 0.1659, 0.8341, 0.3981], ["Rh", "9b", 0.1678, 0.8322, 0.8945]], "relaxed_in": "r²SCAN", "starting_structure": "a guess, made by putting other elements into a known structure and scaling its cell"}, "ground_state": {"method": "r²SCAN", "program": "dft", "energy_above_hull_meV_per_atom": 2, "magnetic_order": "none"}, "notes_on_the_results": {"notes": ["At Y1, Y2, Y3, Rh1, Rh2, Rh3 and Rh4, a coarser mesh of k-points may change the gradient by up to a quarter, or by 0.04 × 10²¹ V/m² where it is small."]}, "run_times": {"this_property": ["r²SCAN single point with electric field gradients (12 atoms, 864 k-points): 22 s on 16 vCPUs (AMD EPYC).", "r²SCAN single point with electric field gradients (12 atoms, 500 k-points): 46 s on 4 vCPUs (AMD EPYC).", "Together these used 8.9 vCPU-minutes."]}}